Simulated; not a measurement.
{"material": "amorphous Zr₈₄Hf₁₀La₆ oxynitride with 8% N", "nominal_atomic_percent": {"Hf": 3.46, "La": 2.07, "N": 5.24, "O": 60.21, "Zr": 29.02}, "how_its_cells_were_made": "The learned potential PET-MAD-S 1.6 cooled 6 melts of about 100 atoms (starting temperature 3500 to 4200 K) at 81 to 760 K/ps, with its pressure corrected to DFT's, to 45% of their starting temperature, and then to 300 K in a few ps. VASP, in r²SCAN+rVV10 without spin, then relaxed each glass's atoms and volume at 0 K. Springs kept the hot anions from pairing. So fast a quench leaves more disorder than a real glass has, and the composition may really crystallise or unmix.", "cell": "Number 4 of 6. One cell's values scatter about the glass's.", "atoms_in_the_cell": {"Hf": 3, "La": 3, "N": 5, "O": 61, "Zr": 29}, "structure": {"method": "A learned potential's quench, last relaxed in r²SCAN+rVV10 by our DFT code.", "cubic_cell_side_angstrom": 10.935, "positions_angstrom": {"Hf": [[8.03, 4.13, 3.43], [0.97, 6.2, 2.87], [9.48, 4.15, 8.73]], "La": [[1.46, 9.81, 2.12], [10.87, 1.64, 6.68], [5.88, 4.09, 9.74]], "N": [[5.21, 1.96, 5.93], [8.78, 7.23, 0.07], [7.39, 10.59, 2.24], [1.57, 2.87, 0.86], [2.42, 2.06, 6.21]], "O": [[8.77, 3.87, 10.63], [10.7, 5.53, 9.64], [5.08, 3.02, 1.05], [5.68, 9.08, 9.36], [0.31, 3.02, 8.8], [3.65, 9.85, 3.29], [4.6, 0.13, 8.33], [10.65, 9.18, 0.37], [9.84, 9.36, 3.06], [8.72, 0.91, 5.47], [9.54, 5.18, 6.97], [5.05, 0.17, 0.1], [3.51, 4.61, 10.62], [0.52, 7.87, 8.14], [7.78, 9.42, 4.83], [10.59, 10.23, 6.87], [7.03, 7.87, 7.3], [7.74, 9.75, 10.46], [0.57, 6.44, 0.89], [7.38, 7.99, 2.53], [9.9, 6.45, 2.83], [5.13, 6.44, 8.94], [7.79, 6.02, 4.58], [2.45, 10.08, 5.61], [1.77, 4.36, 3.01], [4.63, 7.59, 6.23], [5.91, 6.84, 0.3], [7.41, 3.44, 5.27], [2.77, 2.3, 9.33], [1.82, 0.94, 3.36], [2.27, 0.1, 0.39], [1.9, 7.81, 3.37], [3.62, 5.15, 5.38], [0.61, 5.68, 4.83], [6.16, 2.17, 8.5], [3.05, 8.47, 0.13], [0.19, 2.9, 4.71], [5.85, 5.12, 6.64], [2.56, 6.27, 9.03], [2.05, 7.52, 6.2], [5.07, 10.02, 5.43], [1.74, 10.79, 8.8], [9.55, 7.66, 5.93], [5.26, 0.74, 3.36], [7.22, 10.66, 7.54], [5.08, 7.74, 3.59], [10.15, 1.05, 2.3], [7.7, 5.3, 1.79], [7.68, 2.29, 2.59], [3.93, 4.07, 8.06], [7.7, 5.52, 8.78], [10.12, 1.17, 10.5], [3.63, 2.95, 3.86], [8.79, 2.56, 7.7], [7.28, 1.58, 10.89], [9.81, 3.75, 2.2], [9.04, 8.35, 8.68], [1.57, 4.82, 7.13], [3.92, 5.9, 1.77], [3.39, 8.82, 8.21], [5.95, 4.53, 3.3]], "Zr": [[1.17, 1.43, 10.28], [1.6, 9.38, 7.32], [3.79, 6.08, 7.31], [8.78, 9.35, 6.95], [3.94, 1.99, 7.62], [5.94, 6.37, 2.31], [7.17, 7.59, 9.56], [5.94, 9.62, 3.57], [7.6, 5.98, 6.66], [8.82, 7.71, 4.0], [5.99, 1.3, 1.61], [5.22, 3.84, 5.05], [3.54, 0.82, 4.56], [6.49, 0.2, 9.54], [9.0, 2.15, 0.8], [3.86, 6.7, 10.62], [3.37, 8.36, 4.73], [10.65, 7.66, 9.99], [8.79, 0.16, 3.59], [0.64, 2.48, 2.73], [3.34, 3.86, 1.61], [0.31, 6.39, 6.64], [2.02, 4.25, 9.16], [5.27, 9.18, 7.3], [2.02, 3.88, 5.18], [3.49, 10.1, 9.95], [9.56, 5.49, 0.84], [7.22, 1.8, 6.6], [8.7, 9.1, 1.1]]}}, "density": {"method": "The volume that VASP's r²SCAN+rVV10 gave after the learned potential's quench.", "known_error": "It was 4% from the measured density (root mean square) in 45 oxide glasses and dense films.", "g_per_cm3": 5.9}, "thermal_conductivity": {"method": "Calculated by the harmonic theory of Allen and Feldman, in r²SCAN+rVV10 without spin, by our plane-wave PAW DFT code. That relaxed the cell's atoms again at its volume, to 0.003 eV/Å, and found its force constants by perturbation theory, at 500 eV and Γ. They were interpolated to 4×4×4 wavevectors, with the long-ranged forces of the Born charges. A mode's diffusivity sums its couplings to the others by the heat flux, and we gave that sum's delta function a Gaussian's standard deviation of 1.1 meV, which is four spacings of the lower half of the modes. The modes have Bose–Einstein statistics, and the structure is frozen at every temperature. Anharmonicity, the long free paths of sound waves, any electrons' heat and a film's interfaces are left out.", "known_error": "It usually reads low, and it failed its check on films. For about 55 bulk oxide glasses at room temperature, it gave a median 0.8 of the measured value, and 0.65 to 1.1 for eight in ten. About a quarter of those were measured as diffusivities, which we multiplied by our own heat capacities. For 19 oxide and nitride films the median was 0.8 too, but that range was 0.5 to 1.6, and it predicted the changes between one laboratory's films no better than assuming none. In–Zn and In–Ga–Zn oxides read 0.45 to 0.75, and no oxide of Hf or Zr could be checked. Other temperatures are nearly unchecked, and the cold values can be much lower still, as Si₃N₄'s was at 100 K.", "at_300_k_w_per_m_k": 0.934, "along_x_y_and_z_at_300_k_w_per_m_k": [0.888, 0.919, 0.995], "by_temperature_w_per_m_k": {"100 K": 0.455, "150 K": 0.643, "200 K": 0.777, "250 K": 0.869, "300 K": 0.934, "400 K": 1.01, "500 K": 1.06, "600 K": 1.08}}, "dielectric_response": {"method": "Perturbation theory in r²SCAN+rVV10 by our DFT code, on a shifted 2×2×2 mesh, with the ions' part from the harmonic modes at Γ. One soft mode can dominate that part in a cell.", "known_error": "These weren't themselves checked against measurements. In 356 oxide cells both constants were a median 2% above those of a method in VASP, whose static constant erred by about 25% against measured oxides. That one was 1.6 to 1.8 times too high for five of nine films with much La or Zr, and only 0.4 to 0.6 of the four highest measured constants, those of Nb₂O₅, SrTa₂O₆, LaLuO₃ and a bismuth borate.", "electronic_dielectric_constant": 4.88, "static_dielectric_constant": 24.8, "mean_born_charges_e": {"Hf": 5.16, "La": 4.4, "N": -3.23, "O": -2.62, "Zr": 5.08}}, "notes_on_the_results": {"remarks": ["3 of the 6 melts showed Bragg peaks at first, and ended amorphous only when cooled again, faster."]}, "run_times": ["r²SCAN+rVV10 relaxation, perturbation theory with a field and Allen–Feldman sums in our DFT code (101 atoms): 589 s on 16 vCPUs (AMD EPYC)."]}